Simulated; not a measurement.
{"formula": "Ca2RuO4", "space_group": "Cmce", "property": "orbital make-up of the electronic states", "method": {"name": "r²SCAN, with Löwdin's projections of the states", "program": "our DFT code", "known_error": "In our tests on 61 crystals, our DFT code and VASP agreed within 0.05 eV on a centre and 1 point on a share nine times in ten, but another choice of orbitals often changes a share by 10 to 60% of itself, and typically moves a centre by 0.1 eV, or by 0.3 for an early metal's d and 0.7 for a metal's p."}, "notes": ["Our DFT code projects the states on free atoms' orbitals, made orthogonal by Löwdin's method, and our own script averages over energy, so counts and shares are approximate.", "A shell's centre is the mean energy of the middle 80% of its filled states, over all its element's atoms, and its marks are the means around their 10% and 90% points. Its count includes its share of the bonds, so a formally empty shell has one too.", "What a shell has below the lowest energy that is counted, as in the 2s bands of N, O and F, is left out, so its count can be short.", "Energies are from the Fermi level, and states are counted down to −12 eV. A shell may have gaps between its marks, so its centre is a mean and needn't be a level. Weight in a distant band can pull a mark far out, and the centre too.", "Densities of states are of both spins, and are converged to about 5%, except beside narrow peaks and in dips. Those at the Fermi level are averaged over about 0.1 eV, so beside a steep edge they take in its tail.", "The rest of the states lies in shells that aren't named, such as most elements' outer s, or in no orbital, as between the atoms. Most metals' empty p shells aren't projected on, so their neighbours' counts and shares take in part of that weight.", "The empty d shell of Ca is projected on for the shares, and not for the counts.", "The d shell of Ca is wide enough to take in part of the neighbours' states, so its weight at the Fermi level can be too high.", "The remaining notes are on the crystal's structure and ground state.", "A real form can lie above another if it is made at high pressure or temperature. DFT can also misrank two forms, as r²SCAN puts rutile above anatase, and hcp Co above bcc.", "Without a U, r²SCAN can turn an insulating oxide or halide with moments into a metal.", "r²SCAN can give a metal moments that are too large, or that the real one lacks, and can choose the wrong order."], "caution": "The crystal's structure or ground state is in some doubt; see the notes after the results.", "structure": {"cell": {"a": 12.458, "b": 5.284, "c": 5.285}, "sites": [["Ca", "8d", 0.3471, 0, 0], ["Ru", "4a", 0, 0, 0], ["O", "8d", 0.1653, 0, 0], ["O", "8f", 0, 0.1836, 0.3162]], "relaxed_in": "r²SCAN", "starting_structure": "a calculated one from the Materials Project"}, "values": {"filled_shells": {"Ru 4d": {"electrons_per_atom": 5.9, "centre_eV": -4.05, "lower_mark_eV": -7.5, "upper_mark_eV": -0.5}, "O 2p": {"electrons_per_atom": 5.1, "centre_eV": -4.13, "lower_mark_eV": -6.8, "upper_mark_eV": -2.1}}, "states_at_the_fermi_level_per_eV_per_atom": 0.18, "mean_states_per_eV_per_atom_in_ranges_from_the_fermi_level": {"−1.5 to 0 eV": 0.33, "−0.3 to 0 eV": 0.24, "0 to 0.3 eV": 0.15, "0 to 1.5 eV": 0.19}, "shares_at_the_fermi_level_percent": {"Ru 4d": 67, "O 2p": 27, "Ca 3d": 3, "the rest": 3}, "states_at_the_fermi_level_per_eV_per_atom_of_its_element": {"Ca 3d": 0.02, "Ru 4d": 0.85, "O 2p": 0.084}}, "ground_state": {"method": "r²SCAN", "program": "our DFT code", "energy_above_hull_meV_per_atom": 29, "magnetic_order": "ferromagnetic", "kind_of_order_is_decided_in_this_method": false}, "notes_on_the_results": {"notes": ["Within 1.5 eV of the Fermi level the density of states, per eV and atom and averaged over about 0.1 eV, is highest (0.51) at −1.05 eV. It stays above half of that from −1.63 to −0.83 eV. Unaveraged, it is under 0.002, as in a gap or a very light band, from about +1.22 to +1.52 eV.", "The remaining notes are on the crystal's structure and ground state.", "Another structure of this formula, a measured one (COD 1526044) in space group Pbca, lies 9 meV per atom below the crystal.", "The magnetic order is undecided, since the lowest states are too close to rank with confidence.", "The ground state leaves out spin–orbit coupling, which is strong on Ru, and can change or remove the moments, and with them the order and any gap."]}, "run_times": {"this_property": ["Our DFT code, r²SCAN single point with density of states, 2 runs (14 atoms, 7×7×7 k-mesh, 2,548-point k-mesh for the density of states, spin-polarised): 43 to 47 s each on 16 vCPUs (AMD EPYC).", "Of these, the runs added for the analysis of the shells used 11 vCPU-minutes.", "Of these, the runs added for the analysis of the Fermi level used 13 vCPU-minutes."]}}